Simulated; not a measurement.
{"formula": "KGaCl4", "space_group": "Pnma", "property": "refractive index and optical absorption", "method": {"name": "r²SCAN+rVV10 by independent particles, moved to HSE06's gap, without excitons, local fields, phonons or spin–orbit coupling", "program": "dft", "known_error": "In our tests on 54 crystals with direct gaps over 1.2 eV, it missed the refractive index measured below the gap by 3% on average, while Abbe numbers were about a quarter too high, and absorption near the edge was often only half the measured."}, "notes": ["The onsets rest on HSE06's gap, which is too narrow in such halides, and leave out excitons, which lower a real edge and so take back part of that error. In our tests on five, that gap lay from 1.5 eV under the measured edge of absorption to 0.3 above it.", "The remaining notes are on the crystal's structure and ground state.", "The gap of a halide in r²SCAN+rVV10 is typically 25 to 35% too narrow, by our tests."], "structure": {"cell": {"a": 10.29, "b": 7.007, "c": 9.411}, "sites": [["K", "4c", 0.1975, 0.25, 0.218], ["Ga", "4c", 0.0587, 0.25, 0.6851], ["Cl", "4c", 0.2378, 0.25, 0.5621], ["Cl", "4c", 0.3855, 0.25, 0.9476], ["Cl", "8d", 0.0583, 0.5018, 0.8218]], "relaxed_in": "r²SCAN+rVV10", "starting_structure": "a calculated one from the Materials Cloud three-dimensional crystals database, as copied in the data set Massive Atomic Diversity"}, "values": {"refractive_index_at_long_wavelengths": 1.64, "electronic_permittivity": 2.7, "refractive_index_at_589_nm": 1.66, "refractive_index_at_589_nm_by_polarisation": {"along a": 1.67, "along b": 1.66, "along c": 1.66}, "birefringence_at_long_wavelengths": 0.01, "birefringence_at_589_nm": 0.01, "abbe_number": 46, "onset_of_direct_absorption_at_1_per_μm_eV": 6.14, "onset_above_band_gap_eV": 0.11, "onset_of_direct_absorption_at_10_per_μm_eV": 6.59, "direct_absorption_at_589_nm_per_μm": 0, "efficiency_of_an_ideal_solar_cell_0.5_μm_thick_by_direct_absorption_percent": 0.0}, "ground_state": {"method": "r²SCAN+rVV10", "program": "dft", "energy_above_hull_meV_per_atom": 9, "magnetic_order": "none"}, "notes_on_the_results": {"notes": ["Every transition is moved up by 0.91 eV, which makes the least direct gap 6.03 eV, as in HSE06. That is also its band gap.", "The transition across r²SCAN+rVV10's least direct gap, at Γ, is weak: its Kane energy 2|p|²/m is 0.18 eV, as a mean over polarisations (0.00 along a, 0.55 along b and 0.00 along c). That is summed over the 2 transitions within about 0.03 eV of the lowest. The first transition at that point whose mean Kane energy is 1 eV or more lies 0.11 eV higher.", "Some polarisation reaches 1 per μm at 6.12 eV, and at 6.24 eV all of them do, a spread of 0.12 eV. By axis, it is first reached at 6.24 eV along a, 6.12 eV along b and 6.14 eV along c.", "Up to 13 eV, the mean ε₂, smoothed by 0.1 eV, has peaks of 1.7 at 7.3 eV and 5.2 at 9.3 eV.", "The remaining notes are on the crystal's structure and ground state.", "The crystal lies 9 meV per atom above another structure of this formula, a measured one (COD 2201772) in space group P2_1/c."]}, "run_times": {"this_property": ["HSE06 single point with band energies (24 atoms, 12 k-points, bands at 6 k-points): 25 s on 32 vCPUs (AMD EPYC).", "r²SCAN+rVV10 single point with independent-particle optics (24 atoms, 24 k-points, 12-point k-mesh for the optics, 220 bands, k·p interpolation between the k-points): 2.6 min on 4 vCPUs (AMD EPYC).", "r²SCAN+rVV10 single point with independent-particle optics (24 atoms, 24 k-points, 1 k-point for the optics, 67 empty bands): 57 s on 4 vCPUs (AMD EPYC).", "Together these used 28 vCPU-minutes."]}}